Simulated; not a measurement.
{"material": "amorphous Ta₀.₉Pr₀.₁O₂.₄ on Si", "family": "amorphous insulators on silicon, germanium and other cubic channels", "design": {"channel": "Si", "host": "Ta", "guest": "Pr", "share": 0.1, "nitrogen": 0}, "what": "one cell of amorphous Ta₀.₉Pr₀.₁O₂.₄", "formula": "Pr3Ta27O72", "method": "Quenched from the melt with the learned potential PET-MAD, which also gave the vibrations, and relaxed with its cell in r²SCAN (our DFT code). The gap with vibrations is from one snapshot, so its difference from the gap at rest is noisy. A gap is at Γ. It passes over one filled level for every 20 anions, and up to as many empty ones that are spread over fewer than ten atoms. The optical permittivity is from r²SCAN in VASP.", "check_against_measurements": {"summary": "This method failed its check, against internal photoemission from one group on 12 channels and photoemission from seven groups on silicon. Between channels, a change in the insulator's conduction edge over the channel's valence edge was 0.68 eV off (root mean square), where 0.5 was allowed and predicting no change gives 0.70. A change of insulator was 0.69 eV off for electrons, against 0.64, and 0.87 for holes, against 0.92. Without silica, both were about twice as far off as predicting no change. Against internal photoemission, the conduction edges of insulators other than silica lay 0.5 eV too low on silicon, on average, and 0.5 eV too high on germanium. Barriers for holes were 0.7 eV too high on average, and Al₂O₃'s and HfO₂'s on silicon 0.9 to 2.3 eV too high. Nine of the alloy channels weren't compared, SiGe among them. The channel's gap, which the barrier for electrons subtracts, is unchecked, as are the density, the permittivity and the bonds.", "properties": {}}, "known_limit": "Where our DFT code holds a lanthanide's 4f shell in the core, it uses pslibrary's PAW files with an added f projector. That projector was set by agreement with VASP, so a repeat in VASP isn't wholly independent.", "caveats": ["The learned potential treated Pr as La. DFT has Pr with its 4f shell in the core, so the edges leave out any 4f levels.", "By our own rule, a cell is partly crystallised if its cations' strongest Bragg peak is over half a perfect crystal's. Glassy ones have 0.15 to 0.4 of it, and some lie between.", "The hybrid's gaps of these glasses can miss those of real films by about 2 eV either way. Silica's is 9.9 eV against a measured 8.9 (Afanas'ev and Stesmans, 2000)."], "quench_ps": 13.8, "partly_crystallised": false, "density_g_cm3": 7.047, "optical_permittivity_zz": 3.975, "gap_ev": {"r2scan": 4.019, "hse06": 5.1, "dielectric_dependent_pbe0": 5.884, "dielectric_dependent_pbe0_with_vibrations": 5.598}, "cations": {"Pr": {"anions_around": 7.667, "median_bond_angstrom": 2.526}, "Ta": {"anions_around": 5.704, "median_bond_angstrom": 1.963}}, "largest_force_left_ev_angstrom": 0.042, "structure_from_learned_potential": {"lattice_angstrom": [[11.542, 0.0, 0.0], [0.0, 11.542, 0.0], [0.0, 0.0, 11.542]], "sites_fractional": [["O", 0.8384, 0.6562, 0.7351], ["O", 0.4375, 0.7132, 0.9032], ["O", 0.084, 0.0726, 0.2662], ["O", 0.9425, 0.7768, 0.3034], ["Ta", 0.2954, 0.8345, 0.4076], ["Ta", 0.4164, 0.1912, 0.7911], ["O", 0.2429, 0.8221, 0.7701], ["Ta", 0.1369, 0.4407, 0.8686], ["O", 0.7344, 0.023, 0.0749], ["O", 0.3549, 0.2368, 0.4729], ["Ta", 0.5749, 0.79, 0.2456], ["O", 0.281, 0.1099, 0.8425], ["O", 0.2134, 0.4357, 0.557], ["O", 0.697, 0.1843, 0.2703], ["O", 0.0673, 0.6941, 0.8698], ["Ta", 0.3614, 0.3816, 0.5448], ["Ta", 0.9239, 0.7538, 0.8329], ["Ta", 0.9038, 0.6417, 0.3963], ["O", 0.7021, 0.0815, 0.6812], ["Ta", 0.5709, 0.974, 0.7005], ["O", 0.8802, 0.8956, 0.8998], ["O", 0.9979, 0.824, 0.6922], ["O", 0.0332, 0.3003, 0.9183], ["Pr", 0.1784, 0.6654, 0.6318], ["O", 0.0301, 0.3042, 0.4016], ["O", 0.064, 0.6834, 0.127], ["O", 0.5343, 0.0887, 0.8316], ["O", 0.9813, 0.9559, 0.4225], ["O", 0.5955, 0.2083, 0.4834], ["O", 0.9648, 0.9346, 0.1269], ["O", 0.3768, 0.9363, 0.9375], ["O", 0.5555, 0.7218, 0.0896], ["O", 0.5282, 0.9277, 0.1232], ["Ta", 0.8387, 0.1726, 0.7047], ["O", 0.817, 0.2746, 0.5689], ["O", 0.4411, 0.0908, 0.6497], ["O", 0.7077, 0.4133, 0.3829], ["O", 0.1132, 0.1024, 0.5235], ["O", 0.8742, 0.4328, 0.0354], ["O", 0.8179, 0.315, 0.7971], ["O", 0.6732, 0.9168, 0.2866], ["Ta", 0.177, 0.672, 0.01], ["Ta", 0.4512, 0.0948, 0.4702], ["Pr", 0.7661, 0.9523, 0.4755], ["O", 0.0422, 0.6047, 0.4639], ["O", 0.0625, 0.4939, 0.7406], ["O", 0.4623, 0.4594, 0.4424], ["Ta", 0.507, 0.8489, 0.9749], ["O", 0.5513, 0.5023, 0.9932], ["Ta", 0.4561, 0.56, 0.1154], ["Ta", 0.2222, 0.9373, 0.874], ["O", 0.3878, 0.4127, 0.109], ["O", 0.6116, 0.6344, 0.7285], ["O", 0.2227, 0.3089, 0.8154], ["O", 0.6078, 0.8838, 0.8581], ["O", 0.5215, 0.183, 0.1116], ["O", 0.681, 0.6746, 0.3005], ["O", 0.6904, 0.8406, 0.642], ["Ta", 0.5362, 0.3406, 0.0453], ["Ta", 0.1109, 0.1763, 0.8282], ["O", 0.0793, 0.51, 0.0159], ["O", 0.4585, 0.2946, 0.9113], ["O", 0.5763, 0.4516, 0.2048], ["Pr", 0.9926, 0.4107, 0.5651], ["O", 0.6925, 0.2959, 0.0056], ["O", 0.4973, 0.0743, 0.3157], ["O", 0.0117, 0.2199, 0.7036], ["O", 0.2457, 0.5582, 0.8903], ["Ta", 0.883, 0.0227, 0.0136], ["O", 0.1598, 0.8513, 0.5249], ["O", 0.3127, 0.6472, 0.0962], ["O", 0.8309, 0.5523, 0.5213], ["O", 0.8244, 0.7622, 0.4892], ["O", 0.8919, 0.5583, 0.2494], ["O", 0.088, 0.0545, 0.9393], ["O", 0.3654, 0.5878, 0.6765], ["Ta", 0.4643, 0.691, 0.7436], ["O", 0.4716, 0.6275, 0.2722], ["O", 0.5673, 0.9817, 0.5256], ["Ta", 0.5875, 0.5326, 0.3574], ["O", 0.9049, 0.1785, 0.0713], ["Ta", 0.0227, 0.1453, 0.3971], ["O", 0.3075, 0.6952, 0.4761], ["O", 0.9069, 0.0342, 0.6236], ["O", 0.444, 0.8348, 0.3311], ["O", 0.4614, 0.8417, 0.6817], ["O", 0.331, 0.9859, 0.4664], ["Ta", 0.6088, 0.0727, 0.1896], ["Ta", 0.728, 0.6788, 0.6079], ["Ta", 0.0376, 0.9039, 0.2703], ["Ta", 0.8493, 0.2897, 0.9602], ["O", 0.8654, 0.1218, 0.8684], ["Ta", 0.729, 0.2578, 0.4191], ["O", 0.8668, 0.6723, 0.9855], ["O", 0.1824, 0.8379, 0.9989], ["O", 0.8564, 0.1386, 0.4017], ["O", 0.1883, 0.8417, 0.281], ["O", 0.4244, 0.3207, 0.6828], ["Ta", 0.9362, 0.5746, 0.0908], ["O", 0.1294, 0.0191, 0.7334], ["Ta", 0.0558, 0.9564, 0.6002], ["O", 0.6147, 0.6195, 0.5027]]}, "structure_after_r2scan": {"lattice_angstrom": [[11.57, 0.519, 0.158], [0.519, 11.478, 0.012], [0.158, 0.012, 11.489]], "sites_fractional": [["O", 0.8174, 0.6643, 0.7513], ["O", 0.4468, 0.7182, 0.8792], ["O", 0.0962, 0.054, 0.2716], ["O", 0.9638, 0.7625, 0.3081], ["Ta", 0.3159, 0.8593, 0.4343], ["Ta", 0.3798, 0.1961, 0.7858], ["O", 0.2566, 0.7964, 0.7671], ["Ta", 0.1264, 0.4236, 0.861], ["O", 0.7561, 0.0223, 0.0792], ["O", 0.3693, 0.2726, 0.4775], ["Ta", 0.5712, 0.7959, 0.2334], ["O", 0.2581, 0.0882, 0.8223], ["O", 0.2073, 0.4498, 0.5689], ["O", 0.6926, 0.19, 0.26], ["O", 0.0638, 0.6867, 0.8659], ["Ta", 0.366, 0.4189, 0.5641], ["Ta", 0.9132, 0.7501, 0.8423], ["Ta", 0.9098, 0.638, 0.4011], ["O", 0.6923, 0.1068, 0.7056], ["Ta", 0.5663, 0.9907, 0.7051], ["O", 0.8872, 0.9013, 0.8989], ["O", 0.9863, 0.8024, 0.6853], ["O", 0.0297, 0.2938, 0.9177], ["Pr", 0.1554, 0.6495, 0.6553], ["O", 0.0328, 0.289, 0.4027], ["O", 0.067, 0.667, 0.1238], ["O", 0.5025, 0.0948, 0.8391], ["O", 0.9849, 0.9413, 0.4242], ["O", 0.6015, 0.2147, 0.4774], ["O", 0.983, 0.9248, 0.1319], ["O", 0.3644, 0.9333, 0.9472], ["O", 0.5496, 0.7139, 0.078], ["O", 0.5465, 0.9225, 0.1088], ["Ta", 0.8295, 0.179, 0.7007], ["O", 0.8154, 0.2737, 0.5621], ["O", 0.4336, 0.1151, 0.6448], ["O", 0.7123, 0.4213, 0.3859], ["O", 0.1072, 0.0781, 0.5295], ["O", 0.867, 0.4366, 0.035], ["O", 0.8102, 0.3191, 0.7983], ["O", 0.6684, 0.9229, 0.2836], ["Ta", 0.1831, 0.6457, 0.0051], ["Ta", 0.4531, 0.1217, 0.465], ["Pr", 0.7614, 0.9574, 0.4658], ["O", 0.0448, 0.5957, 0.4744], ["O", 0.0392, 0.4892, 0.7452], ["O", 0.4696, 0.4817, 0.4495], ["Ta", 0.5088, 0.8442, 0.9603], ["O", 0.5413, 0.4808, 0.977], ["Ta", 0.4842, 0.5539, 0.1151], ["Ta", 0.2202, 0.9198, 0.8762], ["O", 0.4283, 0.3952, 0.143], ["O", 0.5857, 0.6627, 0.7002], ["O", 0.2044, 0.2867, 0.789], ["O", 0.618, 0.8937, 0.8601], ["O", 0.5254, 0.1607, 0.0858], ["O", 0.6867, 0.6863, 0.2857], ["O", 0.6914, 0.858, 0.6425], ["Ta", 0.5147, 0.317, 0.024], ["Ta", 0.0883, 0.1578, 0.8218], ["O", 0.0809, 0.492, 0.0149], ["O", 0.3994, 0.2935, 0.9204], ["O", 0.6114, 0.4884, 0.2015], ["Pr", 0.9899, 0.4019, 0.5663], ["O", 0.6864, 0.2871, 0.9988], ["O", 0.4982, 0.095, 0.3101], ["O", 0.0082, 0.2173, 0.6903], ["O", 0.2371, 0.5338, 0.871], ["Ta", 0.9087, 0.0208, 0.0178], ["O", 0.1678, 0.8332, 0.536], ["O", 0.3172, 0.6099, 0.0867], ["O", 0.8359, 0.5551, 0.534], ["O", 0.8225, 0.7649, 0.486], ["O", 0.9043, 0.5494, 0.2557], ["O", 0.0898, 0.0338, 0.9507], ["O", 0.3613, 0.5774, 0.6616], ["Ta", 0.4297, 0.7159, 0.7114], ["O", 0.4716, 0.6482, 0.2737], ["O", 0.5694, 0.001, 0.5282], ["Ta", 0.59, 0.5523, 0.3626], ["O", 0.9053, 0.179, 0.072], ["Ta", 0.0246, 0.1306, 0.4001], ["O", 0.388, 0.7609, 0.5416], ["O", 0.8937, 0.031, 0.6187], ["O", 0.4455, 0.8566, 0.3291], ["O", 0.4544, 0.8839, 0.7068], ["O", 0.3287, 0.0156, 0.4654], ["Ta", 0.6213, 0.0678, 0.1845], ["Ta", 0.7255, 0.6918, 0.6122], ["Ta", 0.0569, 0.8857, 0.2765], ["Ta", 0.8426, 0.2936, 0.9617], ["O", 0.9029, 0.1271, 0.8617], ["Ta", 0.7304, 0.261, 0.4068], ["O", 0.866, 0.678, 0.9952], ["O", 0.189, 0.8108, 0.9951], ["O", 0.8578, 0.1322, 0.3914], ["O", 0.2093, 0.8284, 0.3059], ["O", 0.4155, 0.3353, 0.6958], ["Ta", 0.9386, 0.5675, 0.0951], ["O", 0.1032, 0.9886, 0.7436], ["Ta", 0.0432, 0.9372, 0.6021], ["O", 0.6281, 0.6437, 0.4897]]}, "run_times": ["r²SCAN and HSE06 on the channel's crystal in our DFT code (8 atoms): 26 s on 16 vCPUs (Intel Xeon).", "melt, quench and vibrations of the glass with PET-MAD, 6 runs (102 atoms): 1,433 to 1,548 s each on 4 vCPUs (AMD EPYC).", "r²SCAN relaxation of the glass in our DFT code, 6 runs (102 atoms): 159 to 474 s each on 16 vCPUs (AMD EPYC, Intel Xeon).", "levels of the glass in our DFT code, once with HSE06 and twice with dielectric-dependent PBE0, 6 runs (102 atoms): 271 to 498 s each on 16 vCPUs (AMD EPYC).", "melt and quench of the insulator on the channel with PET-MAD, 10 runs (206 atoms): 801 to 2,686 s each on 16 vCPUs (AMD EPYC, Intel Xeon).", "r²SCAN relaxation of the stack in our DFT code, 10 runs (206 atoms): 168 to 397 s each on 16 vCPUs (Intel Xeon)."]}